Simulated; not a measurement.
{"formula": "K2AlF5", "space_group": "P4/mmm", "property": "band gap under pressure", "method": {"name": "r²SCAN, from cells of slightly less and more volume with the shape and atoms relaxed, at 0 K", "program": "dft", "known_error": "In our tests of r²SCAN on nine mostly stiff crystals without moments, the gap's dE/d ln V was on average 1.0 eV from the measured one and its dE/dP 7 meV per GPa, though a soft crystal's error per GPa can be many times that."}, "notes": ["The remaining notes are on the crystal's structure and ground state.", "A real form can lie above another if it is made at high pressure or temperature. DFT can also misrank two forms, as r²SCAN puts rutile above anatase, and hcp Co above bcc.", "The gap of a halide in r²SCAN is typically 25 to 35% too narrow, by our tests."], "caution": "The crystal's structure or ground state is in some doubt; see the notes after the results.", "structure": {"cell": {"a": 5.901, "c": 3.69}, "sites": [["K", "2e", 0, 0.5, 0.5], ["Al", "1a", 0, 0, 0], ["F", "1b", 0, 0, 0.5], ["F", "4j", 0.2142, 0.2142, 0]], "relaxed_in": "r²SCAN", "starting_structure": "a measured one from the Crystallography Open Database"}, "values": {"gap_slope_with_pressure_meV_per_GPa": 134, "gap_slope_with_log_volume_eV": -3.82, "least_direct_gap_slope_with_log_volume_eV": -3.85, "hydrostatic_bulk_modulus_GPa": 28.5}, "ground_state": {"method": "r²SCAN", "program": "dft", "energy_above_hull_meV_per_atom": 10, "band_gap_eV": 7.44, "magnetic_order": "none"}, "notes_on_the_results": {"notes": ["With 2% less and more volume (steps of 0.02 in ln V), and the shape and atoms relaxed, the pressure changes by +0.60 and −0.54 GPa, which is a bulk modulus of 28.5 GPa. Each 1% of volume changes a by 0.44% and c by 0.11%.", "The r²SCAN gap changes by +76 meV when squeezed and by −77 meV when stretched, so dE/d ln V is −3.82 eV and dE/dP is 134.2 meV per GPa.", "The least direct gap changes by +76 meV when squeezed and by −78 meV when stretched, so its dE/d ln V is −3.85 eV and its dE/dP is 135.2 meV per GPa.", "The remaining notes are on the crystal's structure and ground state.", "The crystal lies 10 meV per atom above another structure of this formula, one built by analogy with a form of K₂FeF₅, in space group Pnma."]}, "run_times": {"this_property": ["r²SCAN relaxation in a fixed cell, 5 runs (8 atoms, 300 k-points): from 11 s (1 step) to 19 s (3 steps) on 4 vCPUs (AMD EPYC), summing to 70 s.", "r²SCAN single point with band energies, 3 runs (8 atoms, 72 k-points): from 8 s (bands at 24 k-points) to 9 s (bands at 38 k-points) on 4 vCPUs (AMD EPYC), summing to 26 s.", "Together these used 6.4 vCPU-minutes."]}}